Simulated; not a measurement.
{"formula": "Na3Ir(NO2)6", "space_group": "R-3m", "property": "Seebeck coefficient against doping and temperature", "of": {"carriers": "electrons"}, "method": {"name": "Boltzmann equation at a constant relaxation time, on r²SCAN's bands with spin–orbit coupling", "program": "The DFT code and BoltzTraP2 26.3.1", "known_error": "In our only tests with gaps over 1 eV in r²SCAN, on three oxides and TiCoSb, whose gaps reach 2.2 eV, it fell short of all 14 measured coefficients, typically by a third."}, "notes": ["BoltzTraP2 interpolated the bands from 76 k-points that symmetry leaves distinct, and misses further points near the edges by about 1 meV.", "Each mass is that of one parabolic band with as many electrons and the same conductivity or Seebeck coefficient.", "The values without an axis are for grains of all orientations side by side.", "While one sign of carrier conducts, the coefficient depends on how the relaxation time changes with energy, and not on its length. The second set of values has scattering in proportion to the density of states, which in doped crystals missed measurements by more, nearly always falling short, and sometimes had the wrong sign.", "Doping only moves the Fermi level in the static crystal's bands, which is crude at 10²¹ per cm³. Phonon drag and polarons are left out, and whether the crystal can be so doped or so heated isn't calculated.", "The remaining notes are on the crystal's structure and ground state.", "In our tests on compounds of Rh, Ir, Pd, Pt or Au with oxygen or a halogen, the gap in r²SCAN was typically 30 to 50% narrower than HSE06's, which may itself be too wide."], "caution": "Some of these results are doubtful; see the notes after them.", "structure": {"cell": {"a": 7.945, "c": 14.698}, "sites": [["Na", "3a", 0, 0, 0], ["Na", "6c", 0, 0, 0.2327], ["Ir", "3b", 0, 0, 0.5], ["N", "18h", 0.1256, 0.8744, 0.5771], ["O", "18h", 0.1243, 0.8757, 0.6608], ["O", "18h", 0.1283, 0.8717, 0.1292]], "relaxed_in": "r²SCAN", "starting_structure": "a calculated one from the Materials Project"}, "values": {"net_doping_per_cm3": [1e+18, 1e+19, 1e+20, 1e+21], "seebeck_coefficient_microvolt_per_K": {"300 K": [-780, -582, -383, -181], "600 K": [-808, -609, -410, -208], "900 K": [-824, -625, -426, -225]}, "seebeck_coefficient_with_scattering_by_density_of_states_microvolt_per_K": {"300 K": [-764, -565, -367, -170], "600 K": [-806, -607, -409, -208], "900 K": [-834, -636, -437, -238]}, "seebeck_coefficient_by_axis_microvolt_per_K": {"a": {"300 K": [-782, -583, -385, -182], "600 K": [-807, -608, -410, -207], "900 K": [-824, -625, -426, -225]}, "c": {"300 K": [-776, -578, -379, -180], "600 K": [-811, -612, -414, -212], "900 K": [-824, -626, -427, -225]}}, "conductivity_over_relaxation_time_1e18_per_ohm_m_s": {"300 K": [0.0039, 0.039, 0.39, 3.6], "600 K": [0.0025, 0.025, 0.25, 2.3], "900 K": [0.0018, 0.018, 0.18, 1.6]}, "conductivity_over_relaxation_time_by_axis_1e18_per_ohm_m_s": {"a": {"300 K": [0.0043, 0.043, 0.43, 4.1], "600 K": [0.0028, 0.028, 0.27, 2.5], "900 K": [0.002, 0.02, 0.19, 1.8]}, "c": {"300 K": [0.003, 0.03, 0.3, 2.8], "600 K": [0.0019, 0.019, 0.19, 1.8], "900 K": [0.0014, 0.014, 0.14, 1.3]}}, "fermi_level_above_the_conduction_band_bottom_eV": {"300 K": [-0.19, -0.13, -0.07, 0.0], "600 K": [-0.42, -0.3, -0.18, -0.05], "900 K": [-0.66, -0.48, -0.3, -0.11]}, "conductivity_mass_in_electron_masses": {"300 K": [7.2, 7.2, 7.3, 7.8], "600 K": [11, 11, 11, 12], "900 K": [16, 16, 16, 17]}, "seebeck_mass_in_electron_masses": {"300 K": [9.2, 9.2, 9.1, 8.1], "600 K": [5.7, 5.7, 5.7, 5.1], "900 K": [4.3, 4.3, 4.3, 4.0]}, "highest_power_factor_over_relaxation_time_1e10_W_per_m_K2_s": {"300 K": 12, "600 K": 9.9, "900 K": 8.3}, "doping_at_that_power_factor_per_cm3": {"300 K": 9e+20, "600 K": 1e+21, "900 K": 1e+21}, "seebeck_coefficient_at_that_power_factor_microvolt_per_K": {"300 K": -195, "600 K": -208, "900 K": -225}, "gap_of_these_bands_eV": 2.95}, "ground_state": {"method": "r²SCAN", "program": "dft", "energy_above_hull_meV_per_atom": 72, "magnetic_order": "none"}, "notes_on_the_results": {"notes": ["The electrons are so heavy that they may hop rather than move in bands, which the calculation assumes.", "The bands have a gap of 2.95 eV, against a gap of 3.01 eV without spin–orbit coupling.", "Within 0.3 eV of their bottom, the conduction bands have minima at the zone-boundary point k = (0, 0, 1.5) (one valley) and at the zone-boundary point k = (0, 0, 1.5) (one valley, 0.02 eV higher). Here k is in the reciprocal axes of the conventional cell. Valleys with a barrier of under 15 meV between them count as one.", "The highest power factor is sought among the dopings of 10¹⁷ to 10²¹ per cm³ that give the coefficient the carriers' own sign, and leave the Fermi level within 0.5 eV of the gap. At 600 and 900 K it is still rising at one of those limits."]}, "run_times": {"this_property": ["r²SCAN+SOC single point with band energies, 2 runs (22 atoms, 50 k-points): 33 s (bands at 26 k-points) and 43 s (bands at 74 k-points) on 16 vCPUs (Intel Xeon).", "BoltzTraP2, band interpolation and Boltzmann transport (22 atoms, 15 bands, 76 irreducible k-points): 5 s on 4 vCPUs (Intel Xeon).", "BoltzTraP2, band interpolation and search for valleys (22 atoms, 15 bands, 76 irreducible k-points): 2 s on 4 vCPUs (Intel Xeon).", "Together these used 21 vCPU-minutes."]}}